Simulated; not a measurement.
{"formula": "In2NpCl6", "space_group": "P4_2/mnm", "property": "orbital make-up of the electronic states", "method": {"name": "r²SCAN+U (U = 1 eV on Np), with Löwdin's projections of the states", "program": "dft", "known_error": "We haven't tested it with a U on an f shell, and without a U another choice of orbitals often changes a share by 10 to 60% of itself, and typically moves a centre by 0.1 eV, or by 0.3 for an early metal's d and 0.7 for a metal's p."}, "notes": ["The DFT code projects the states on free atoms' orbitals, made orthogonal by Löwdin's method, and our own script averages over energy, so counts and shares are approximate.", "A shell's centre is the mean energy of the middle 80% of its filled states, over all its element's atoms, and its marks are the means around their 10% and 90% points. Its count includes its share of the bonds, so a formally empty shell has one too.", "Energies are from the valence-band top, and states are counted down to −12 eV, or −17 for In 5s, In 5p, Np 6d and Cl 3p. A shell may have gaps between its marks, so its centre is a mean and needn't be a level. Weight in a distant band can pull a mark far out, and the centre too.", "The U lowers the filled states of the shell that it acts on and raises the empty ones, so these figures depend on its size.", "In reality the 5f states of Np are much changed by spin–orbit coupling and by correlation, which are left out, so their figures are only a rough guide.", "The shares of the highest filled and the lowest empty state are means over any states that are degenerate with them. Those within 0.3 eV can differ, since a flatter band nearby can outweigh that state.", "The rest of the states lies in shells that aren't named, such as most elements' outer s, or in no orbital, as between the atoms. Most metals' empty p shells aren't projected on, so their neighbours' counts and shares take in part of that weight.", "The d shell of Np is wide enough to take in part of the neighbours' states, so its weight in the filled states can be too high.", "These states are calculated without spin–orbit coupling, which would split In 5p.", "The remaining notes are on the crystal's structure and ground state.", "The ground state's moments on neptunium are the spins alone, without the orbital moments that spin–orbit coupling brings. The real moments on neptunium, and their order, may be quite different, or they may vanish.", "r²SCAN+U can choose the wrong magnetic order, or give one to a crystal that really has none."], "caution": "The crystal's structure or ground state is in some doubt; see the notes after the results.", "values": {"filled_shells": {"In 5s": {"electrons_per_atom": 1.9, "centre_eV": -2.13, "lower_mark_eV": -4.6, "upper_mark_eV": -0.4}, "In 5p": {"electrons_per_atom": 0.7, "centre_eV": null, "lower_mark_eV": null, "upper_mark_eV": -2.3}, "Np 6d": {"electrons_per_atom": 2.1, "centre_eV": null, "lower_mark_eV": null, "upper_mark_eV": -2.5}, "Np 5f": {"electrons_per_atom": 3.8, "centre_eV": -1.95, "lower_mark_eV": -3.0, "upper_mark_eV": -1.2}, "Cl 3p": {"electrons_per_atom": 5.3, "centre_eV": -2.88, "lower_mark_eV": -4.1, "upper_mark_eV": -1.8}}, "shares_within_0.3_eV_of_the_valence_band_top_percent": {"In 5s": 50, "Cl 3p": 40, "Np 5f": 6, "Np 6d": 2, "In 5p": 1, "the rest": 1}, "shares_within_0.3_eV_of_the_conduction_band_bottom_percent": {"Np 5f": 84, "Cl 3p": 13, "In 5p": 1, "In 5s": 1, "the rest": 2}, "shares_of_the_highest_filled_state_percent": {"In 5s": 50, "Cl 3p": 42, "Np 5f": 7, "the rest": 1}, "shares_of_the_lowest_empty_state_percent": {"Np 5f": 87, "Cl 3p": 10, "In 5p": 1, "the rest": 2}}, "structure": {"cell": {"a": 6.992, "c": 13.331}, "sites": [["In", "4e", 0, 0, 0.3346], ["Np", "2a", 0, 0, 0], ["Cl", "4f", 0.264, 0.264, 0], ["Cl", "8j", 0.3186, 0.3186, 0.3556]], "relaxed_in": "r²SCAN+U (U = 1 eV on Np)", "starting_structure": "a calculated one from the Open Quantum Materials Database"}, "ground_state": {"method": "r²SCAN+U", "program": "dft", "energy_above_hull_meV_per_atom": 138, "magnetic_order": "antiferromagnetic", "kind_of_order_is_decided_in_this_method": false}, "notes_on_the_results": {"notes": ["Part of In 5p lies far down, among the s bands, which pull its lower mark down to −14.9 eV, and can pull its centre too, which comes out at −5.21 eV, so neither is given as a value.", "Part of Np 6d lies far down, among the s bands, which pull its lower mark down to −15.2 eV, and can pull its centre too, which comes out at −5.60 eV, so neither is given as a value.", "The remaining notes are on the crystal's structure and ground state.", "The magnetic order is undecided, since the lowest states are too close to rank with confidence.", "The gap depends on the order: in r²SCAN+U and on the same k-points, another state, with a net moment of 3.0 μB per formula unit, has a gap that is 0.13 eV narrower.", "The electrons with a U may settle in several states, and this is the lowest that a search found in this cell."]}, "run_times": {"this_property": ["r²SCAN+U single point with density of states (36 atoms, 3×3×3 k-mesh, 180-point k-mesh for the density of states, spin-polarised): 8.2 min on 16 vCPUs (Intel Xeon)."]}}